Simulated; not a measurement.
{"formula": "RbCaPS4", "space_group": "P2_1/m", "property": "effective masses", "method": {"name": "r²SCAN+rVV10 without spin–orbit coupling or phonons, as the bare bands' conductivity masses, averaged over each edge's carriers at 300 K", "program": "The DFT code and BoltzTraP2 26.3.1", "known_error": "In our tests against HSE06 with spin–orbit coupling, r²SCAN's mean masses were 8% off for the electrons of 12 semiconductors and 13% off for the holes of nine, which were mostly too light."}, "notes": ["A carrier's mass is the harmonic mean over directions.", "The distance to the next band is the least at one k-point, among the states within 0.1 eV of the edge.", "Coordinates of k are in the reciprocal axes of the conventional cell.", "The remaining notes are on the crystal's structure and ground state.", "The gap in r²SCAN+rVV10 is typically 20 to 30% too narrow, by our tests."], "values": {"electron_mass_mₑ": 0.85, "electron_masses_by_direction_mₑ": {"along b": 0.52, "along [101]": 1.1, "at 18° from [10−1]": 1.4}, "electron_density_of_states_mass_mₑ": 0.87, "effective_density_of_conduction_states_at_300_K_per_cm3": 2e+19, "conduction_bottom_at": "zone-boundary point k = (0.5, 0, 0)", "distance_to_the_next_conduction_band_eV": 0.21, "hole_mass_mₑ": 1.6, "hole_masses_by_direction_mₑ": {"along b": 0.61, "along a": 6.7, "normal to the ab plane": 10}, "hole_density_of_states_mass_mₑ": 4.0, "effective_density_of_valence_states_at_300_K_per_cm3": 2e+20, "valence_top_at": "near k = (0.18, 0, −0.04)", "distance_to_the_next_valence_band_eV": 0.12}, "structure": {"cell": {"a": 6.402, "b": 6.63, "c": 8.823, "beta": 108.35}, "sites": [["Rb", "2e", 0.2222, 0.25, 0.4311], ["Ca", "2e", 0.2673, 0.25, 0.9528], ["P", "2e", 0.703, 0.25, 0.821], ["S", "2e", 0.8904, 0.25, 0.0556], ["S", "2e", 0.8928, 0.25, 0.674], ["S", "4f", 0.5014, 0.5044, 0.2204]], "relaxed_in": "r²SCAN+rVV10", "starting_structure": "a calculated one from the Alexandria database"}, "ground_state": {"method": "r²SCAN+rVV10", "program": "dft", "energy_above_hull_meV_per_atom": 0, "magnetic_order": "none"}, "run_times": {"this_property": ["r²SCAN+rVV10 single point with band energies, 5 runs (14 atoms, 24 k-points): from 8 s (bands at 227 k-points) to 16 s (bands at 251 k-points) on 16 vCPUs, summing to 58 s.", "r²SCAN+rVV10 single point with band energies (14 atoms, 24 k-points, bands at 1 k-point): 10 s on 4 vCPUs (Intel Xeon).", "BoltzTraP2, band interpolation and Boltzmann transport (14 atoms, 7 bands, 495 irreducible k-points): 8 s on 4 vCPUs (AMD EPYC).", "Together these used 17 vCPU-minutes."]}}